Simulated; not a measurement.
{"formula": "NaCu6InO8", "space_group": "Pm-3", "property": "band gap", "method": {"name": "HSE06, without phonons or spin–orbit coupling", "program": "dft", "known_error": "In our tests on nine magnetic oxides of copper, HSE06's gap was always wider than the measured one, by 1.4 eV on average."}, "notes": ["Whether the gap is direct is judged in the zone of the magnetic cell, which is twice as large as the crystal's primitive cell and folds its bands.", "HSE06 with spin–orbit coupling isn't set up here for magnets.", "Spin–orbit coupling, which is left out, may change this gap.", "The remaining notes are on the crystal's structure and ground state.", "r²SCAN can choose the wrong magnetic order, or give one to a crystal that really has none."], "caution": "The crystal's structure or ground state is in some doubt; see the notes after the results.", "values": {"band_gap_eV": 2.49, "gap_type": "indirect", "least_direct_gap_eV": 2.78, "band_gap_with_spin_orbit_eV": null, "sizes_of_the_largest_moments_within_atomic_spheres_μB": {"Cu": 0.68}}, "structure": {"cell": {"a": 5.499}, "sites": [["Na", "1a", 0, 0, 0], ["Cu", "6f", 0.2454, 0, 0.5], ["In", "1b", 0.5, 0.5, 0.5], ["O", "8i", 0.258, 0.258, 0.258]], "relaxed_in": "r²SCAN", "starting_structure": "a calculated one, made by putting other elements into a structure from the Materials Project or the Crystallography Open Database and relaxing it with the learned potential PET-OMat"}, "ground_state": {"method": "r²SCAN", "program": "dft", "energy_above_hull_meV_per_atom": 58, "band_gap_eV": 0.23, "magnetic_order": "antiferromagnetic"}, "notes_on_the_results": {"notes": ["The remaining notes are on the crystal's structure and ground state.", "In its magnetic order, a distortion strains the crystal by up to 0.3% and shifts atoms by up to 0.05 Å, which is averaged out in the structure that is given."]}, "run_times": {"this_property": ["HSE06 single point with band energies, 2 runs (32 atoms, 24 k-points, spin-polarised): 2.9 min (bands at 5 k-points) and 3.0 min (bands at 7 k-points) on 16 vCPUs (Intel Xeon)."]}}